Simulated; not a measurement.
{"formula": "Ca2Hf3S8", "space_group": "C2/m", "property": "orbital make-up of the electronic states", "method": {"name": "r²SCAN, with Löwdin's projections of the states", "program": "our DFT code", "known_error": "In our tests on 61 crystals, our DFT code and VASP agreed within 0.05 eV on a centre and 1 point on a share nine times in ten, but another choice of orbitals often changes a share by 10 to 60% of itself, and typically moves a centre by 0.1 eV, or by 0.3 for an early metal's d and 0.7 for a metal's p."}, "notes": ["Our DFT code projects the states on free atoms' orbitals, made orthogonal by Löwdin's method, and our own script averages over energy, so counts and shares are approximate.", "A shell's centre is the mean energy of the middle 80% of its filled states, over all its element's atoms, and its marks are the means around their 10% and 90% points. Its count includes its share of the bonds, so a formally empty shell has one too.", "Energies are from the valence-band top, and states are counted down to −17 eV. A shell may have gaps between its marks, so its centre is a mean and needn't be a level. Weight in a distant band can pull a mark far out, and the centre too.", "The shares of the highest filled and the lowest empty state are means over any states that are degenerate with them. Those within 0.3 eV can differ, since a flatter band nearby can outweigh that state.", "The rest of the states lies in shells that aren't named, such as most elements' outer s, or in no orbital, as between the atoms. Most metals' empty p shells aren't projected on, so their neighbours' counts and shares take in part of that weight.", "The empty d shell of Ca is projected on for the shares, and not for the counts.", "The d shell of Ca is wide enough to take in part of the neighbours' states, so its weight in the filled states can be too high.", "These states are calculated without spin–orbit coupling, which would split Hf 5d.", "The remaining notes are on the crystal's structure and ground state.", "The gap in r²SCAN is typically 20 to 30% too narrow, by our tests."], "structure": {"cell": {"a": 13.799, "b": 7.497, "c": 6.39, "beta": 108.93}, "sites": [["Ca", "4i", 0.2614, 0, 0.8394], ["Hf", "2a", 0, 0, 0], ["Hf", "4h", 0, 0.2636, 0.5], ["S", "4i", 0.1072, 0, 0.4069], ["S", "4i", 0.3875, 0, 0.5629], ["S", "8j", 0.1108, 0.2336, 0.9029]], "relaxed_in": "r²SCAN", "starting_structure": "a calculated one from the Alexandria database"}, "values": {"filled_shells": {"Hf 5d": {"electrons_per_atom": 2.6, "centre_eV": null, "lower_mark_eV": null, "upper_mark_eV": -1.3}, "S 3p": {"electrons_per_atom": 4.9, "centre_eV": -2.04, "lower_mark_eV": -3.7, "upper_mark_eV": -0.5}}, "shares_within_0.3_eV_of_the_valence_band_top_percent": {"S 3p": 93, "Hf 5d": 3, "Ca 3d": 2, "the rest": 2}, "shares_within_0.3_eV_of_the_conduction_band_bottom_percent": {"Hf 5d": 76, "S 3p": 12, "Ca 3d": 5, "the rest": 8}, "shares_of_the_highest_filled_state_percent": {"S 3p": 96, "Ca 3d": 1, "Hf 5d": 1, "the rest": 2}, "shares_of_the_lowest_empty_state_percent": {"Hf 5d": 73, "S 3p": 11, "Ca 3d": 9, "the rest": 7}}, "ground_state": {"method": "r²SCAN", "program": "our DFT code", "energy_above_hull_meV_per_atom": 21, "magnetic_order": "none"}, "notes_on_the_results": {"notes": ["Part of Hf 5d lies far down, among the s bands, which pull its lower mark down to −11.4 eV, and can pull its centre too, which comes out at −3.54 eV, so neither is given as a value."]}, "run_times": {"this_property": ["Our DFT code, r²SCAN single point with density of states, 2 runs (13 atoms, 4×4×4 k-mesh, 9×9×9 k-mesh for the density of states): 33 s each on 16 vCPUs (AMD EPYC).", "Of these, the runs added for the analysis of the shells (methods run: r²SCAN) used 8.8 vCPU-minutes.", "Of these, the runs added for the analysis of the band edges (methods run: r²SCAN) used 8.8 vCPU-minutes.", "A calculation may also rest on runs that weren't added for it."]}}